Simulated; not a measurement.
{"formula": "TlEuMo2O8", "space_group": "Pbcn", "property": "band gap and magnetic moments under pressure", "method": {"name": "r²SCAN, from cells of slightly less and more volume with the shape and atoms relaxed, at 0 K", "program": "dft", "known_error": "In our tests of r²SCAN on nine mostly stiff crystals without moments, the gap's dE/d ln V was on average 1.0 eV from the measured one and its dE/dP 7 meV per GPa, though a soft crystal's error per GPa can be many times that, and those tests say nothing of a magnet's slopes."}, "notes": ["The slopes leave out spin–orbit coupling, which can change them.", "The remaining notes are on the crystal's structure and ground state.", "r²SCAN puts Eu's filled 4f levels too high, which narrows the gap of a compound of divalent Eu or closes it, and its volume can be 5% too small. It also binds trivalent Eu too weakly, by about 0.6 eV for each Eu atom beyond its usual error, in our test against measurement.", "Beside the open 4f shell of trivalent Ce, Eu or Yb, the gap in r²SCAN usually opens at the 4f levels, and was 4 to 8 times too narrow in our tests on five oxides.", "r²SCAN can choose the wrong magnetic order, or give one to a crystal that really has none."], "caution": "The crystal's structure or ground state is in some doubt; see the notes after the results.", "values": {"gap_slope_with_pressure_meV_per_GPa": -95.4, "gap_slope_with_log_volume_eV": 3.22, "least_direct_gap_slope_with_log_volume_eV": 1.28, "log_moment_slope_with_log_volume": -0.01, "hydrostatic_bulk_modulus_GPa": 33.8}, "structure": {"cell": {"a": 5.148, "b": 18.705, "c": 8.063}, "sites": [["Tl", "4c", 0, 0.2308, 0.25], ["Eu", "4c", 0, 0.9926, 0.25], ["Mo", "8d", 0.0197, 0.4, 0.5195], ["O", "8d", 0.1077, 0.3146, 0.9736], ["O", "8d", 0.224, 0.4003, 0.3439], ["O", "8d", 0.2378, 0.4086, 0.6922], ["O", "8d", 0.2448, 0.4653, 0.005]], "relaxed_in": "r²SCAN", "starting_structure": "a calculated one from the Materials Project"}, "ground_state": {"method": "r²SCAN", "program": "dft", "energy_above_hull_meV_per_atom": 0, "band_gap_eV": 0.28, "band_gap_with_spin_orbit_eV": 0.32, "magnetic_order": "ferromagnetic", "kind_of_order_is_decided_in_this_method": false}, "notes_on_the_results": {"notes": ["With 1% less and more volume (steps of 0.01 in ln V), and the shape and atoms relaxed, in the same magnetic order, the pressure changes by +0.35 and −0.33 GPa, which is a bulk modulus of 33.8 GPa. Each 1% of volume changes a by 0.11%, b by 0.73% and c by 0.16%.", "The r²SCAN gap changes by −33 meV when squeezed and by +31 meV when stretched, so dE/d ln V is 3.22 eV and dE/dP is −95.4 meV per GPa.", "The least direct gap changes by −14 meV when squeezed and by +12 meV when stretched, so its dE/d ln V is 1.28 eV and its dE/dP is −37.9 meV per GPa.", "The integral of the spin density's size, which is 0.52 μB per atom, changes by +0.02% when squeezed and by −0.01% when stretched, so d ln m/d ln V is −0.01. The net moment doesn't change.", "The remaining notes are on the crystal's structure and ground state.", "Its Eu has a moment of about 6 μB, which marks it as trivalent, or nearly so. The real trivalent ion has no moment in its ground state, since its orbital moment, which is left out here, cancels its spin. r²SCAN also puts its one empty majority-spin 4f level at or just above the Fermi level, which closes any real gap or makes it far too narrow.", "The magnetic order is undecided, since the lowest states are too close to rank with confidence.", "The ground state's band edges weren't searched for again with spin–orbit coupling, so its gap with that may be too wide."]}, "run_times": {"this_property": ["r²SCAN relaxation in a fixed cell, 6 runs (48 atoms, 48 k-points, spin-polarised): from 88 s (1 step) to 4.1 min (6 steps) on 16 vCPUs (Intel Xeon), summing to 17 min.", "r²SCAN single point with band energies, 3 runs (48 atoms, 48 k-points, spin-polarised): from 79 s (bands at 60 k-points) to 3.9 min (bands at 59 k-points) on 16 vCPUs, summing to 7.4 min.", "Together these used 6.5 vCPU-hours."]}}